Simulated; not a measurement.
{"title": "Selective deposition: binding and first reactions of aniline on α-cristobalite SiO₂(101) with 4.9 Si–H per nm²", "notation": "A star marks what is bound to the surface.", "series": [{"series": "Selective deposition: aniline on each surface", "what_changes": "the surface"}, {"series": "Selective deposition: each inhibitor on α-cristobalite SiO₂(101) with 4.9 Si–H per nm²", "what_changes": "the inhibitor"}], "method": {"slab": "The slab was cut from the bulk crystal, with two sheets of tetrahedra. Its lowest layers are held at the bulk's places, and their cut bonds are capped with H. Its top was annealed with the learned potential PET-MAD-S 1.6, and r²SCAN+rVV10 then chose among several forms. For this record DFT relaxed all but the 40 held atoms of the slab's 104 (Si₃₂H₁₆O₅₆), in a periodic cell of 12.86 by 12.86 Å at 99° (1.63 nm²) that is 27.5 Å high.", "dft": "Plane-wave PAW DFT, with a cutoff of 540 eV (around which the plane waves fade out), the Γ point alone, Gaussian smearing of 0.01 eV and a dipole correction. Each gas is one molecule in a box, at the same cutoff. Structures were converged on r²SCAN+rVV10's own forces, to 0.03 eV/Å unless a doubt says otherwise, by our optimiser, in which a learned potential only chooses the next point. Each energy is then a single point with a search for lower electronic states, magnetic ones included. The values in HSE06-D3(BJ), optB88-vdW, rev-vdW-DF2 and ωB97M-V are such single points on r²SCAN+rVV10's structures, and not those methods' own minima or saddles.", "search_for_poses": "Poses of the whole molecule were proposed by the learned potential PET-MAD-S 1.6.0 and another learned potential, from 240 starts and by brief heating. DFT relaxed 6 of the lowest. The bound state is the lowest that stayed whole, of those and of the reactions' own starts, and a lower one may exist.", "search_for_reactions": "The sorts of reaction were chosen by rule, from the molecule's groups and the face's sites. Each was searched with the potential PET-MAD (PET-MAD-S 1.6, learned from r²SCAN without spin), with D3(BJ) added, from many docked starts at a few sites of each kind and from the lowest poses, by climbing from half-made bonds and by driving them. A second search with a learned potential proposed further paths. DFT followed the likeliest paths of the likeliest sorts, going by their tops and by how firmly their products are held. A product is its own path's, and a lower one may lie at another site. A saddle has a negative curvature in DFT, and was followed down on both sides. No barrier was searched for between the gas, the bound state and a path's own start. A lower path, or another reaction altogether, may exist.", "warnings": "The optimiser's points go through the program's interface for dynamics, which can warn of a trajectory's energy whenever the search jumps to an unrelated structure. A real change of electronic state at a given structure shows against its single point, and is then listed as a doubt.", "states": "All of these are r²SCAN+rVV10's, unless a key names another method. An atom's number is its place in the cell, and a bonded neighbour is any atom within about 1.3 times the sum of the covalent radii, which at a saddle can be a mere contact. Energies count from the surface before the step, with any arriving gas far away. An imaginary wavenumber is from DFT's curvature along a direction that the optimiser's model gave, so its size is a lower limit. A slab's gap and edges are those of the whole thin slab at its k-points, surface states and underside included, so they aren't the material's own. Where a molecule has no bound empty level, its LUMO is a state of its box. The dipole is the whole cell's, and is positive where its positive end is on top. Lists of vibrations hold the other atoms still, and so can give a smaller imaginary one. Positions are those of the molecule and the atoms that hold it, with the vacuum along +z."}, "known_errors": ["This method's transition states missed our check against measurements: r²SCAN+rVV10 put 18 of 19, mostly of small molecules on silicon and metals, lower against the gas than experiments do, and was off by 0.38 eV on average (76% of their mean size, or 3.7 decades in a rate at 250 °C), and rev-vdW-DF2 by 0.30 eV (59%). A second check judged r²SCAN+rVV10's mean errors by pass marks that we fixed beforehand. Its measurements are mostly of small molecules, and its desorptions mostly of weakly bound ones, near 200 K. The 55 free-energy barriers to desorption from metals were 22% off, mostly too high, which passes, but is no better than guessing one value for all (rev-vdW-DF2 was 30% off, mostly too low, and misses). Without Au and Ag r²SCAN+rVV10's error is 32%, which would miss. The 31 on bare oxides and graphite were 18% off, which passes (rev-vdW-DF2 was 29% off, and misses). The 20 prefactors of desorption were 1.5 decades off, mostly too high, which only just passes, but is no better than guessing one value for all. The 16 free-energy barriers to a first reaction on metals were 26% off, mostly too low, which misses (rev-vdW-DF2 was 26% off, mostly too low, and misses). The 14 free-energy barriers to a layer's decomposition on metals were 51% off, mostly too high, which misses, and is no better than guessing one value for all (rev-vdW-DF2 was 50% off, and misses). The worst was four times too high, in a perfect layer that left its fragments no free site, and 3 more layers gave no value. The 10 chances that a precursor reacts at a collision were 4.2 decades off, too high in 8, which misses, and is no better than guessing one value for all (rev-vdW-DF2 was 4.0 decades off, too high in 8, and misses). About half of those references are our estimates from the dose that saturates a face, whereas the calculation is for its best site. The 12 chances that H₂ or CH₄ reacts at a collision with a metal were 1.6 decades off, too high in 12, which passes (rev-vdW-DF2 was 1.0 decades off, too high in 10, and passes). The 43 full layers' densities were 27% off, which misses. On metals the outcome was right for 42 of 43 molecules that react on heating, and 18 of 27 that leave whole, which misses. Another 5 of its slowest cases hadn't ended. No rate was checked for a precursor of Mo, Ru or Hf, on a native oxide, or for any precursor on a layer.", "In r²SCAN+rVV10, 39 bound states moved by 0.02 eV on average (1% of the binding), and by 0.2 eV at most. The tops of 34 fastest reactions moved by 0.11 eV (11% of the barrier): four were lower by 0.1 to 0.5 eV, and three were higher, the worst by 0.8 and 1.2 eV. Once a slower reaction's top fell by 0.5 eV, which made it the fastest. Both searches share their potentials and their rules for sites, so they can miss the same path.", "Outside the rates, energies are electronic ones, extrapolated to no smearing, with no zero-point, thermal or entropy terms and no spin–orbit coupling. They hold for this slab and coverage, and the slab's size wasn't varied for this case.", "The face is one ideal slab, without steps, defects or impurities other than any that its description names, and it carries one such molecule in each cell.", "These are calculated steps on ideal slabs, and no forecast of whether or where a film grows, even where the methods agree. A rule that we built on such steps called 22 of 50 published cases of selective deposition rightly (44%), where always saying “no selectivity” gets 25."], "binding": {"value": {"quantity": "adsorption energy, which is negative where it binds. With its sign turned it's the barrier to desorption, if none lies in the way of adsorption", "eV": {"r²SCAN+rVV10": -0.46, "HSE06-D3(BJ)": -0.55, "optB88-vdW": -0.58, "rev-vdW-DF2": -0.42, "ωB97M-V": -0.51}, "agreement": "The slab's 5 methods with dispersion agree on the sign, and span 0.16 eV, or 35% of r²SCAN+rVV10's value."}, "relaxed_poses_above_the_lowest_in_r²SCAN+rVV10_eV": "0.00, 0.01, 0.02, 0.02, 0.03, 0.03. These are the relaxations' own energies, before any search for a lower magnetic state.", "held_by": "1 hydrogen bond between its H and the face's O", "shortest_distances_Å": {"its H to the face's O": 2.25}, "states": {"the surface alone": {"bonded_neighbours_Å": {"Si64": "O88 1.61, O68 1.61, O48 1.62, O69 1.62", "O88": "Si64 1.61, Si84 1.62"}, "bader_charges_e": {"Si64": 3.36, "O88": -1.68}, "gap_eV": {"r²SCAN+rVV10": 7.39, "HSE06-D3(BJ)": 8.55}, "band_edges_from_the_vacuum_eV": {"r²SCAN+rVV10": {"highest_filled": -8.14, "lowest_empty": -0.74}, "HSE06-D3(BJ)": {"highest_filled": -8.93, "lowest_empty": -0.38}}, "dipole_e_Å": 0.07}, "the free molecule": {"bonded_neighbours_Å": {"N105": "H112 1.01, H113 1.01, C106 1.39", "H113": "N105 1.01"}, "bader_charges_e": {"N105": -1.15, "H113": 0.39}, "homo_lumo_gap_eV": {"r²SCAN+rVV10": 4.29, "HSE06-D3(BJ)": 5.05}}, "the bound molecule": {"bonded_neighbours_Å": {"Si64": "O69 1.61, O48 1.61, O68 1.62, O88 1.62", "O88": "Si64 1.62, Si84 1.62", "N105": "H112 1.01, H113 1.01, C106 1.38", "H113": "N105 1.01"}, "bader_charges_e": {"Si64": 3.36, "O88": -1.69, "N105": -1.17, "H113": 0.41, "sum over the atoms from the gas": 0.02}, "gap_eV": {"r²SCAN+rVV10": 4.18, "HSE06-D3(BJ)": 4.97}, "dipole_e_Å": -0.09}}, "vibrations": {"method": "r²SCAN+rVV10, harmonic, with imaginary wavenumbers written as negative", "moving_atoms": "C6H7N", "zero_point_energy_less_the_reactants_eV": 0.03, "wavenumbers_per_cm": [3652, 3544, 3186, 3171, 3162, 3148, 3143, 1658, 1638, 1618, 1529, 1498, 1380, 1363, 1312, 1196, 1177, 1138, 1069, 1047, 1013, 989, 972, 881, 836, 828, 764, 710, 633, 587, 536, 507, 417, 390, 386, 234, 93, 86, 62, 46, 35, 26]}, "positions_Å": "O48 1.44 7.48 10.33; Si64 2.05 7.64 11.82; O68 3.51 6.96 11.92; O69 2.19 9.19 12.26; Si84 -0.24 5.89 12.82; O88 1.06 6.86 12.84; N105 2.20 7.93 15.60; C106 1.49 9.11 15.72; C107 2.10 10.26 16.25; C108 1.38 11.42 16.43; C109 0.03 11.48 16.08; C110 -0.58 10.35 15.56; C111 0.14 9.18 15.38; H112 3.20 8.02 15.58; H113 1.85 7.29 14.90; H114 3.15 10.22 16.53; H115 1.87 12.30 16.84; H116 -0.53 12.40 16.22; H117 -1.63 10.38 15.29; H118 -0.36 8.30 14.97"}, "reactions": [{"sort": "coupling of its N–H with the face's Si–H, which frees H₂", "equation": "Si–H* + aniline → Si–NHPh* + H₂", "reacting_bonds": {"where_the_path's_search_began": "at a SiH bonded to three O, with that group's own hydrogen", "bonds_to_form": ["H97–H112", "N105–Si73"], "bonds_to_break": ["Si73–H97", "N105–H112"]}, "outcome": "One saddle was found on the path.", "clusters": "A value “on a cluster” is the slab's in ωB97M-V, plus the named method's less ωB97M-V's on C6H11NO3Si, which is cut from each structure around the reacting atoms, with H on its 3 cut bonds. A gas is its own cluster. Those runs are the DFT code's, all-electron and scalar-relativistic, with the functionals in x2c-TZVPPall with added diffuse functions, and with no counterpoise correction. CCSD(T) is on restricted Hartree–Fock orbitals, with a frozen core and frozen natural orbitals, in x2c-TZVPPall, and MP2 adds the step to x2c-QZVPPall with diffuse functions, without extrapolating. Whatever the cluster leaves out, such as most of a molecule's binding by dispersion, stays the hybrid's. As a test of the cut, the change from r²SCAN+rVV10 to ωB97M-V in the barrier differs by 0.02 eV between cluster and slab, or 1% of that value.", "values": [{"quantity": "barrier, from the bound molecule to the highest saddle", "eV": {"r²SCAN+rVV10": 1.87, "HSE06-D3(BJ)": 1.94, "optB88-vdW": 1.95, "rev-vdW-DF2": 1.89, "ωB97M-V": 2.02}, "agreement": "The slab's 5 methods with dispersion span 0.15 eV, or 8% of r²SCAN+rVV10's value."}, {"quantity": "energy of the highest saddle, from the reactants apart", "eV": {"r²SCAN+rVV10": 1.42, "CCSD(T) on a cluster": 1.56, "HSE06-D3(BJ)": 1.39, "optB88-vdW": 1.37, "rev-vdW-DF2": 1.47, "ωB97M-V": 1.51}, "agreement": "The slab's 5 methods with dispersion agree on the sign, and span 0.14 eV, or 10% of r²SCAN+rVV10's value."}, {"quantity": "reaction energy with all the products on the surface, from the reactants apart", "eV": {"r²SCAN+rVV10": -0.8, "CCSD(T) on a cluster": -0.88, "HSE06-D3(BJ)": -0.82, "optB88-vdW": -0.9, "rev-vdW-DF2": -0.73, "ωB97M-V": -0.85}, "agreement": "The slab's 5 methods with dispersion agree on the sign, and span 0.17 eV, or 21% of r²SCAN+rVV10's value."}, {"quantity": "reaction energy with the by-product in the gas, from the reactants apart", "eV": {"r²SCAN+rVV10": -0.75, "CCSD(T) on a cluster": -0.81, "HSE06-D3(BJ)": -0.75, "optB88-vdW": -0.82, "rev-vdW-DF2": -0.67, "ωB97M-V": -0.78}, "agreement": "The slab's 5 methods with dispersion agree on the sign, and span 0.15 eV, or 20% of r²SCAN+rVV10's value."}, {"quantity": "desorption energy of the by-product, which includes the surface's relaxation afterwards, with no barrier searched for", "eV": {"r²SCAN+rVV10": 0.05, "CCSD(T) on a cluster": 0.06, "HSE06-D3(BJ)": 0.07, "optB88-vdW": 0.08, "rev-vdW-DF2": 0.06, "ωB97M-V": 0.06}, "agreement": "The slab's 5 methods with dispersion agree on the sign, and span 0.03 eV, about a value near zero."}], "states": [{"state": "the path's start", "is": "a minimum", "energy_eV": -0.33, "lengths_Å": {"H97–H112": 2.61, "N105–Si73": 4.12, "Si73–H97": 1.47, "N105–H112": 1.01}, "bonded_neighbours_Å": {"Si73": "H97 1.47, O68 1.62, O71 1.62, O49 1.62", "H97": "Si73 1.47", "N105": "H113 1.01, H112 1.01, C106 1.39", "H112": "N105 1.01"}, "bader_charges_e": {"Si73": 3.24, "H97": -0.71, "N105": -1.16, "H112": 0.39, "sum over the atoms from the gas": 0.01}, "gap_eV": {"r²SCAN+rVV10": 4.19, "HSE06-D3(BJ)": 4.95}, "dipole_e_Å": 0.18}, {"state": "the saddle", "is": "a saddle", "energy_eV": 1.42, "lengths_Å": {"H97–H112": 1.11, "N105–Si73": 1.89, "Si73–H97": 1.79, "N105–H112": 1.22}, "angles_deg": {"Si73–H97–H112": 79, "N105–H112–H97": 136, "H97–Si73–N105": 72, "H112–N105–Si73": 72}, "imaginary_wavenumber_per_cm": 1318, "bonded_neighbours_Å": {"Si73": "O71 1.62, O49 1.63, O68 1.67, H97 1.79, N105 1.89", "H97": "Si73 1.79", "N105": "H113 1.02, H112 1.22, C106 1.43, Si73 1.89", "H112": "N105 1.22"}, "bader_charges_e": {"Si73": 3.29, "H97": -0.56, "N105": -1.43, "H112": 0.4}, "gap_eV": {"r²SCAN+rVV10": 4.51, "HSE06-D3(BJ)": 5.32}, "dipole_e_Å": 0.37}, {"state": "the path's end", "is": "a minimum", "energy_eV": -0.8, "lengths_Å": {"H97–H112": 0.74, "N105–Si73": 1.71, "Si73–H97": 4.38, "N105–H112": 2.87}, "bonded_neighbours_Å": {"Si73": "O49 1.62, O71 1.62, O68 1.62, N105 1.71", "H97": "H112 0.74", "N105": "H113 1.01, C106 1.40, Si73 1.71", "H112": "H97 0.74"}, "bader_charges_e": {"Si73": 3.33, "H97": -0.01, "N105": -1.6, "H112": 0.01}, "gap_eV": {"r²SCAN+rVV10": 4.43, "HSE06-D3(BJ)": 5.19}, "dipole_e_Å": 0.05}, {"state": "the surface after the step", "is": "a minimum", "lengths_Å": {"N105–Si73": 1.71}, "bonded_neighbours_Å": {"Si73": "O49 1.62, O71 1.62, O68 1.62, N105 1.71", "N105": "H113 1.01, C106 1.40, Si73 1.71"}, "bader_charges_e": {"Si73": 3.33, "N105": -1.59}, "gap_eV": {"r²SCAN+rVV10": 4.42, "HSE06-D3(BJ)": 5.19}, "band_edges_from_the_vacuum_eV": {"r²SCAN+rVV10": {"highest_filled": -5.51, "lowest_empty": -1.08}, "HSE06-D3(BJ)": {"highest_filled": -5.95, "lowest_empty": -0.75}}, "dipole_e_Å": 0.05}, {"state": "the leaving gas", "is": "a molecule of H₂", "lengths_Å": {"H97–H112": 0.74}, "bonded_neighbours_Å": {"H97": "H112 0.74", "H112": "H97 0.74"}, "bader_charges_e": {"H97": 0.0, "H112": 0.0}, "homo_lumo_gap_eV": {"r²SCAN+rVV10": 10.91, "HSE06-D3(BJ)": 11.49}}], "vibrations_at_its_top": {"method": "r²SCAN+rVV10, harmonic, with imaginary wavenumbers written as negative", "moving_atoms": "C6H8NSi", "zero_point_energy_less_the_reactants_eV": -0.1, "wavenumbers_per_cm": [3454, 3188, 3178, 3171, 3162, 3151, 1865, 1673, 1634, 1630, 1554, 1524, 1493, 1378, 1369, 1231, 1226, 1203, 1183, 1107, 1051, 1021, 1003, 980, 953, 915, 884, 840, 836, 778, 711, 706, 681, 668, 632, 570, 539, 493, 440, 414, 308, 197, 137, 90, 59, 41, 31, -1301]}, "positions_Å": {"the saddle": "O49 5.56 8.54 11.40; O68 3.60 6.97 11.84; O71 5.83 5.93 12.36; Si73 5.10 7.38 12.45; H97 6.53 7.80 13.44; N105 4.48 8.02 14.11; C106 3.52 7.36 14.94; C107 3.56 5.98 15.07; C108 2.63 5.34 15.88; C109 1.66 6.08 16.56; C110 1.63 7.46 16.43; C111 2.56 8.11 15.62; H112 5.70 7.95 14.17; H113 4.25 9.01 14.01; H114 4.30 5.40 14.53; H115 2.66 4.26 15.97; H116 0.93 5.57 17.18; H117 0.88 8.04 16.95; H118 2.53 9.18 15.51", "the surface after the step": "O49 5.69 8.43 11.34; O68 3.53 6.93 11.81; O71 5.90 5.99 12.29; Si73 5.01 7.35 12.33; N105 4.94 8.04 13.89; C106 4.05 7.64 14.90; C107 3.67 6.29 15.02; C108 2.75 5.91 15.98; C109 2.20 6.84 16.85; C110 2.60 8.17 16.75; C111 3.51 8.57 15.78; H113 5.24 9.00 14.00; H114 4.11 5.55 14.36; H115 2.47 4.87 16.05; H116 1.49 6.54 17.60; H117 2.18 8.91 17.42; H118 3.79 9.61 15.69"}}, {"sort": "scission of its N–H bond", "equation": "aniline → NHPh* + H*, by N–H scission, opening one of the face's Si–O bonds", "reacting_bonds": {"where_the_path's_search_began": "with the molecule's H brought to an O atom bonded to two Si, and its N to a SiH bonded to three O, across the bond between those", "bonds_to_form": ["H112–O87", "N105–Si83"], "bonds_to_break": ["N105–H112", "O87–Si83"]}, "outcome": "One saddle was found on the path.", "values": [{"quantity": "barrier, from the bound molecule to the highest saddle", "eV": {"r²SCAN+rVV10": 1.93, "HSE06-D3(BJ)": 1.98, "optB88-vdW": 1.98, "rev-vdW-DF2": 1.86, "ωB97M-V": 2.04}, "agreement": "The slab's 5 methods with dispersion span 0.18 eV, or 9% of r²SCAN+rVV10's value."}, {"quantity": "energy of the highest saddle, from the reactants apart", "eV": {"r²SCAN+rVV10": 1.47, "HSE06-D3(BJ)": 1.43, "optB88-vdW": 1.4, "rev-vdW-DF2": 1.44, "ωB97M-V": 1.53}, "agreement": "The slab's 5 methods with dispersion agree on the sign, and span 0.13 eV, or 9% of r²SCAN+rVV10's value."}, {"quantity": "reaction energy with all the products on the surface, from the reactants apart", "eV": {"r²SCAN+rVV10": 0.93, "HSE06-D3(BJ)": 0.87, "optB88-vdW": 0.91, "rev-vdW-DF2": 1.01, "ωB97M-V": 0.89}, "agreement": "The slab's 5 methods with dispersion agree on the sign, and span 0.14 eV, or 15% of r²SCAN+rVV10's value."}], "states": [{"state": "the saddle", "is": "a saddle", "energy_eV": 1.47, "lengths_Å": {"H112–O87": 1.1, "N105–Si83": 1.88, "N105–H112": 1.41, "O87–Si83": 1.99}, "angles_deg": {"N105–H112–O87": 130, "Si83–O87–H112": 80, "H112–N105–Si83": 78, "O87–Si83–N105": 72}, "imaginary_wavenumber_per_cm": 650, "bonded_neighbours_Å": {"Si83": "H103 1.49, O77 1.64, O59 1.65, O87 1.99, N105 1.88", "O87": "H112 1.10, Si63 1.63, Si83 1.99", "N105": "H113 1.02, C106 1.41, Si83 1.88", "H112": "O87 1.10"}, "bader_charges_e": {"Si83": 3.2, "O87": -1.55, "N105": -1.46, "H112": 0.61, "sum over the atoms from the gas": -0.07}, "gap_eV": {"r²SCAN+rVV10": 4.53, "HSE06-D3(BJ)": 5.29}, "dipole_e_Å": 0.31}, {"state": "the path's end", "is": "a minimum", "energy_eV": 0.93, "lengths_Å": {"H112–O87": 0.96, "N105–Si83": 1.72, "N105–H112": 2.04, "O87–Si83": 3.05}, "bonded_neighbours_Å": {"Si83": "H103 1.46, O77 1.63, O59 1.63, N105 1.72", "O87": "H112 0.96, Si63 1.61", "N105": "H113 1.01, C106 1.40, Si83 1.72", "H112": "O87 0.96"}, "bader_charges_e": {"Si83": 3.2, "O87": -1.47, "N105": -1.6, "H112": 0.62, "sum over the atoms from the gas": -0.16}, "gap_eV": {"r²SCAN+rVV10": 4.45, "HSE06-D3(BJ)": 5.21}, "dipole_e_Å": 0.23}]}], "rates": {"about": "Rates are by transition-state theory, from each named method's energies on r²SCAN+rVV10's structures, with a value for each temperature. The spread is the range of the methods' logarithms. rev-vdW-DF2 and optB88-vdW are close kin, so their agreement shows little. Gases are ideal, with their translation, rigid rotation, symmetry number and spin. Calculated vibrations are r²SCAN+rVV10's harmonic ones, of the whole molecule and of the surface's light atoms that it engages. A small imaginary one counts as real, and any under 50 cm⁻¹ is raised to that. Estimated vibrations come from a rule of ours, which turns a gas's rigid motions into soft vibrations and is fitted to calculated ones, so their prefactors are only typical ones. On 919 calculated states, most of them outside that fit, it misses the free energy's thermal part by 12% on average (about 13-fold in a rate at 280 °C), and by far more with bulky ligands, so it's shifted to match a like calculated state where there is one. Every site is taken to cover 0.2 nm², to match the calculated one, to ignore its neighbours and to trap each molecule that strikes it while it's empty. Desorption follows from that by detailed balance. “At once” marks a constant over kT/h, about 10¹³ s⁻¹, where this theory fails and no spread is given. A reaction's rate is how fast an unreacted site is converted for good, if that were its only reaction. A product can fall back until its by-product leaves, or until a further step uses it up, which is assumed to take a second. Only the time that a site spends unreacted is counted, so a rate can exceed that step's. The rate includes the wait for a molecule, so it can't exceed the collisions, and methods that all reach that limit may still differ on the barrier. Tunnelling, other conformers and a weakly bound molecule's free gliding are left out, so the spread isn't the whole error. These are single steps on an ideal face, and not rates of growth.", "celsius": [150, 250, 350, 450], "gas_pressure_Pa": 10, "log10_collisions_with_a_site_per_second": [4.4, 4.4, 4.3, 4.3], "the_whole_molecule": {"vibrations": "calculated", "entropy_of_adsorption_J_per_mol_K_at_250_C_and_1_bar": -161, "desorption": {"log10_rate_constant_per_second": {"r²SCAN+rVV10": [12.5, "at once", "at once", "at once"], "rev-vdW-DF2": [12.9, "at once", "at once", "at once"], "optB88-vdW": [11.0, 12.1, 12.8, "at once"], "HSE06-D3(BJ)": [11.3, 12.3, 13.0, "at once"], "ωB97M-V": [11.8, 12.7, "at once", "at once"], "spread": [1.9, null, null, null]}}, "log10_share_of_sites_taken_if_it_did_not_react": {"r²SCAN+rVV10": [-8.1, -8.9, -9.5, -9.8], "rev-vdW-DF2": [-8.5, -9.2, -9.7, -10.1], "optB88-vdW": [-6.5, -7.7, -8.4, -9.0], "HSE06-D3(BJ)": [-6.9, -8.0, -8.7, -9.2], "ωB97M-V": [-7.4, -8.4, -9.0, -9.4], "spread": [2.0, 1.5, 1.3, 1.1]}}, "reactions": [{"equation": "Si–H* + aniline → Si–NHPh* + H₂", "vibrations": "calculated", "over_its_transition_state_from_the_bound_molecule": {"log10_prefactor_per_second_at_250_C": 11.9, "arrhenius_activation_energy_eV_at_250_C": {"r²SCAN+rVV10": 1.74, "rev-vdW-DF2": 1.76, "optB88-vdW": 1.82, "HSE06-D3(BJ)": 1.81, "ωB97M-V": 1.89}, "log10_rate_constant_per_second": {"r²SCAN+rVV10": [-8.8, -4.8, -2.1, -0.2], "rev-vdW-DF2": [-9.0, -5.0, -2.3, -0.3], "optB88-vdW": [-9.7, -5.6, -2.8, -0.7], "HSE06-D3(BJ)": [-9.6, -5.5, -2.7, -0.7], "ωB97M-V": [-10.6, -6.3, -3.3, -1.2], "spread": [1.8, 1.5, 1.2, 1.0]}}, "log10_reverse_rate_constant_per_second": {"r²SCAN+rVV10": [-17.1, -12.1, -8.7, -6.3], "rev-vdW-DF2": [-16.9, -11.9, -8.6, -6.1], "optB88-vdW": [-17.8, -12.6, -9.2, -6.7], "HSE06-D3(BJ)": [-17.1, -12.0, -8.7, -6.2], "ωB97M-V": [-18.8, -13.4, -9.8, -7.2], "spread": [1.9, 1.5, 1.2, 1.1]}, "desorption_of_its_by_product": {"log10_prefactor_per_second_at_250_C": 11.7, "log10_rate_constant_per_second": {"r²SCAN+rVV10": [12.2, 12.1, 12.0, 12.0], "rev-vdW-DF2": [12.1, 12.0, 11.9, 11.9], "optB88-vdW": [11.8, 11.8, 11.8, 11.7], "HSE06-D3(BJ)": [11.9, 11.9, 11.8, 11.8], "ωB97M-V": [12.0, 12.0, 11.9, 11.8], "spread": [0.4, 0.3, 0.2, 0.3]}}, "log10_chance_that_a_colliding_molecule_reacts_before_it_leaves": {"r²SCAN+rVV10": [-21.3, -18.1, -15.9, -14.3], "rev-vdW-DF2": [-21.9, -18.6, -16.4, -14.7], "optB88-vdW": [-20.7, -17.6, -15.5, -14.0], "HSE06-D3(BJ)": [-20.9, -17.8, -15.7, -14.1], "ωB97M-V": [-22.3, -19.0, -16.7, -15.0], "spread": [1.6, 1.4, 1.2, 1.0]}, "log10_rate_per_site_per_second_if_it_were_the_only_reaction": {"r²SCAN+rVV10": [-16.8, -13.7, -11.6, -10.0], "rev-vdW-DF2": [-17.5, -14.2, -12.0, -10.4], "optB88-vdW": [-16.3, -13.3, -11.2, -9.7], "HSE06-D3(BJ)": [-16.5, -13.5, -11.4, -9.8], "ωB97M-V": [-17.9, -14.6, -12.3, -10.7], "spread": [1.6, 1.3, 1.1, 1.0]}}, {"equation": "aniline → NHPh* + H*, by N–H scission, opening one of the face's Si–O bonds", "note": "By r²SCAN+rVV10 at 150 °C its product mostly falls back, so its rate rests on the assumed further step, and would be higher if that is quicker.", "vibrations": "calculated and estimated", "over_its_transition_state_from_the_bound_molecule": {"log10_prefactor_per_second_at_250_C": 11.9, "log10_rate_constant_per_second": {"r²SCAN+rVV10": [-10.1, -5.9, -3.0, -1.0], "rev-vdW-DF2": [-9.3, -5.3, -2.5, -0.5], "optB88-vdW": [-10.7, -6.4, -3.4, -1.3], "HSE06-D3(BJ)": [-10.7, -6.4, -3.4, -1.3], "ωB97M-V": [-11.5, -7.0, -4.0, -1.8], "spread": [2.2, 1.7, 1.5, 1.3]}}, "log10_rate_per_site_per_second_if_it_were_the_only_reaction": {"r²SCAN+rVV10": [-24.9, -22.8, -21.3, -20.2], "rev-vdW-DF2": [-25.8, -23.5, -21.9, -20.7], "optB88-vdW": [-24.7, -22.6, -21.1, -20.1], "HSE06-D3(BJ)": [-24.2, -22.2, -20.8, -19.8], "ωB97M-V": [-24.4, -22.4, -21.0, -19.9], "spread": [1.6, 1.3, 1.1, 0.9]}}]}, "run_times": ["placing of the adsorbate's starts, by geometry alone: 4 s on 4 vCPUs (AMD EPYC).", "relaxations with a learned potential, and not DFT, 2 runs (118 atoms): 2 to 56 s each on one shared H100.", "anneals by molecular dynamics, and relaxations with a learned potential, and not DFT, 3 runs (116 to 118 atoms): 14 to 30 s each on one shared H100.", "search for poses with the learned potential PET-MAD-S 1.6.0 and D3 (118 atoms): 2,115 s on 16 vCPUs (AMD EPYC).", "r²SCAN+rVV10 relaxation, with the learned potential PET-MAD choosing the steps, 13 runs (104 to 118 atoms): 33 to 437 s each on 16 vCPUs (AMD EPYC, Intel Xeon).", "r²SCAN+rVV10 single point, with a search for lower electronic states, 14 runs (104 to 118 atoms): 46 to 355 s each on 16 vCPUs (AMD EPYC, Intel Xeon).", "r²SCAN+rVV10 relaxation of a molecule in the DFT code, with the learned potential PET-MAD choosing the steps, 2 runs (2 to 14 atoms): 25 to 38 s each on 8 vCPUs (AMD EPYC, Intel Xeon).", "r²SCAN+rVV10 single point of a molecule in the DFT code, with a search for lower electronic states, 2 runs (2 to 14 atoms): 39 to 51 s each on 8 vCPUs (AMD EPYC, Intel Xeon).", "search for the step's paths with the learned potential PET-MAD and D3(BJ), 2 runs (118 atoms): 2,838 to 3,911 s each on 16 vCPUs (AMD EPYC).", "first guesses at the step's saddles with the learned potential PET-MAD and D3(BJ), 2 runs (118 atoms): 395 to 563 s each on 16 vCPUs (AMD EPYC).", "searches for saddles and their ends with a learned potential, and not DFT, 6 runs (118 atoms): 39 to 217 s each on one shared H100.", "turning groups about their bonds, with no energies, 2 runs: 3 s each on 4 vCPUs (AMD EPYC).", "checks of the proposed structures with the learned potential PET-MAD and D3(BJ), 2 runs (118 atoms): 130 to 207 s each on 8 vCPUs (AMD EPYC).", "r²SCAN+rVV10 search for saddles and their ends in the DFT code, with the learned potential PET-MAD choosing the steps, 2 runs (118 atoms): 1,112 to 1,903 s each on 32 vCPUs (Intel Xeon).", "rev-vdW-DF2 single point of a molecule in the DFT code, with a search for lower electronic states, 2 runs (2 to 14 atoms): 20 to 64 s each on 8 vCPUs (AMD EPYC, Intel Xeon).", "optB88-vdW single point of a molecule in the DFT code, with a search for lower electronic states, 2 runs (2 to 14 atoms): 19 to 30 s each on 8 vCPUs (AMD EPYC, Intel Xeon).", "HSE06-D3(BJ) single point of a molecule in the DFT code, with a search for lower electronic states, 2 runs (2 to 14 atoms): 25 to 44 s each on 8 vCPUs (AMD EPYC, Intel Xeon).", "ωB97M-V single point of a molecule in the DFT code, with a search for lower electronic states, 2 runs (2 to 14 atoms): 59 to 103 s each on 8 vCPUs (AMD EPYC, Intel Xeon).", "rev-vdW-DF2 single point, with a search for lower electronic states, 2 runs (104 to 118 atoms): 45 to 74 s each on 16 vCPUs (AMD EPYC, Intel Xeon).", "optB88-vdW single point, with a search for lower electronic states, 2 runs (104 to 118 atoms): 65 to 141 s each on 16 vCPUs (AMD EPYC, Intel Xeon).", "HSE06-D3(BJ) single point, with a search for lower electronic states, 2 runs (104 to 118 atoms): 314 to 486 s each on 16 vCPUs (Intel Xeon).", "ωB97M-V single point, with a search for lower electronic states, 2 runs (104 to 118 atoms): 903 to 1,692 s each on 16 vCPUs (Intel Xeon).", "rev-vdW-DF2 single points on 3 structures in the DFT code, with a search for lower electronic states (118 atoms): 222 s on 16 vCPUs (AMD EPYC).", "optB88-vdW single points on 3 structures in the DFT code, with a search for lower electronic states (118 atoms): 283 s on 16 vCPUs (Intel Xeon).", "HSE06-D3(BJ) single points on 3 structures in the DFT code, with a search for lower electronic states (118 atoms): 1,785 s on 16 vCPUs (Intel Xeon).", "ωB97M-V single points on 3 structures in the DFT code, with a search for lower electronic states (118 atoms): 1,371 s on 16 vCPUs (AMD EPYC).", "rev-vdW-DF2 single points on 4 structures in the DFT code, with a search for lower electronic states (118 atoms): 187 s on 16 vCPUs (AMD EPYC).", "optB88-vdW single points on 4 structures in the DFT code, with a search for lower electronic states (118 atoms): 418 s on 16 vCPUs (Intel Xeon).", "HSE06-D3(BJ) single points on 4 structures in the DFT code, with a search for lower electronic states (118 atoms): 1,895 s on 16 vCPUs (Intel Xeon).", "ωB97M-V single points on 4 structures in the DFT code, with a search for lower electronic states (118 atoms): 2,849 s on 16 vCPUs (AMD EPYC).", "r²SCAN+rVV10 force constants by finite differences in the DFT code, 7 runs (104 to 118 atoms): 108 to 2,803 s each on 16 vCPUs (AMD EPYC, Intel Xeon).", "r²SCAN+rVV10 force constants by finite differences in the DFT code, 2 runs (2 to 14 atoms): 78 to 373 s each on 8 vCPUs (AMD EPYC, Intel Xeon).", "single points of a molecule or a capped cluster in HSE06-D3(BJ), ωB97M-V, r²SCAN+rVV10, in a triple-zeta basis, in the DFT code, 7 runs (2 to 22 atoms): 7 to 49 s each on 8 vCPUs (AMD EPYC, Intel Xeon).", "CCSD(T) of a molecule or a capped cluster in a triple-zeta basis, with MP2 in a quadruple-zeta one, in the DFT code, 2 runs (2 to 8 atoms): 7 to 25 s each on 8 vCPUs (Intel Xeon).", "CCSD(T) of a molecule or a capped cluster in a triple-zeta basis, with MP2 in a quadruple-zeta one, in the DFT code (14 atoms): 34 s on 16 vCPUs (AMD EPYC).", "CCSD(T) of a molecule or a capped cluster in a triple-zeta basis, with MP2 in a quadruple-zeta one, in the DFT code, 4 runs (20 to 22 atoms): 72 to 224 s each on 32 vCPUs (AMD EPYC, Intel Xeon)."]}